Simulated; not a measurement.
{"material": "amorphous SiO₂/largely crystalline HfO₂ with an oxide layer of 75% Ga and 25% Ge", "family": "dipole layers between amorphous silica and largely crystalline hafnia", "design": {"dopant": "Ge", "codopant": "Ga", "share": 75}, "added_cations_1e14_per_cm2": {"Ga": 5.44, "Ge": 1.81}, "method": "Learned potentials made this structure. NEP89 quenched the two films, and PET-MAD relaxed them, and then, with every mass set to 25 u, melted the middle of the stack at 5000 K, held it at 3200 K for 4.5 ps, cooled it to 1400 K in 9 ps and then to 100 K, and relaxed it. r²SCAN at 500 eV (PAW, Γ point, dipole correction) then relaxed it for up to 12 steps, towards 0.12 eV/Å. Atoms tagged 0 stayed where the potentials put them, and those tagged 2 moved as one body. The undoped stacks' and crystalline oxides' values were calculated beforehand in the DFT code, with the same PAW files. A threshold shift is the vacuum step of a blank, which is the same stack with a layer of HfO₂, less this stack's.", "check_against_measurements": "This method missed its check: for six elements, differences between mean shifts were 0.32 V off, where 0.25 was allowed and predicting no change gives 0.44. That supports a large change's direction, and not its size. The other quantities are unchecked. No measured shift was compared for Ga. No measured shift was compared for Ge.", "limits": "There is no silicon channel, gate metal or fixed charge, and the layer was put at the interface by hand. The potentials have no explicit long-range electrostatics. PET-MAD's energies favour large dipoles more than r²SCAN's do, so it probably exaggerates differences between layers. The slab's free faces can set its gap. The melt's height is fixed by an assumed volume for each oxide, which the added thickness mostly repeats.", "note": "This is one small glass. Its step scatters from glass to glass by 0.6 to 1.2 V, depending on the layer, so only the mean of many is a prediction. A state's shares are as the DFT code divides it among the atoms, and another division would give other shares.", "zero_of_the_shifts": "The blank only adds HfO₂ to HfO₂, which should shift nothing, yet its vacuum step lies 0.26 ± 0.05 V from that of the stack with no layer, for an unknown cause. So the zero of these shifts is unsure by about that much, and those from the blank were mostly more negative than the measured ones.", "threshold_shift_of_all_cells_V": {"mean": 0.175, "standard_error": 0.072, "cells": 128, "mean_from_the_stack_with_no_layer": 0.44}, "r2SCAN": {"vacuum_step_hafnia_less_silica_eV": -1.738, "slab_gap_eV": 3.922, "highest_filled_state_shares": {"Si": 0.01, "O": 0.93, "Hf": 0.03, "Ga": 0.03, "Ge": 0.0}, "lowest_empty_state_shares": {"Si": 0.01, "O": 0.54, "Hf": 0.18, "Ga": 0.24, "Ge": 0.03}, "threshold_shift_V": 0.365, "largest_force_left_eV_per_angstrom": 0.085, "dopants": {"Ga": {"effective_coordination_number": 3.87, "oxygen_bond_angstrom": 1.857, "share_of_its_oxygens_on_Si": 0.11, "share_of_its_oxygens_on_Hf": 0.79}, "Ge": {"effective_coordination_number": 3.99, "oxygen_bond_angstrom": 1.754, "share_of_its_oxygens_on_Si": 0.5, "share_of_its_oxygens_on_Hf": 0.38}}, "Si_O_Si_bridges": 43, "oxygens_on_one_Si": 10, "O_O_bonds": 0}, "structure_from_the_learned_potentials": {"cell_angstrom": [10.5, 10.5, 29.0], "elements": "Si Si Si O Si O Si O O O O Si Si Si Si O O Si O Si Si O O Si O Si O O Si O O Si O Si O Si Si O Si Si Si O O O O O O O O Si O O O O Si O O O O O O O O O O O O O O O O O O Hf Hf O O O O O O O O O Hf O O O O O O O O Hf O O O Hf O Hf O O Hf O Hf Hf Hf O O O Hf O O Hf Hf O O Hf O O Hf Hf O O O Hf Hf O O Hf Hf O Hf O O O O Hf Hf O O Hf O O O O Ga Ge O O Ga Ga O O O Ga Ga O O O Ge Ga O O O", "tags": "101111000111011101011101101001101000010001110000010101001001000001010111211112112111222122212111221211221122222222112222112121111211212112121221111111111111111111111", "positions_angstrom": [[3.664, 7.814, 11.126], [4.583, 10.281, 6.33], [5.661, 5.889, 11.232], [7.93, 8.788, 11.738], [9.522, 8.924, 11.968], [8.238, 3.924, 10.324], [7.96, 3.932, 8.716], [3.571, 0.845, 5.573], [2.392, 4.998, 7.835], [2.522, 1.275, 12.591], [5.998, 6.776, 9.912], [8.429, 5.171, 11.37], [2.43, 1.911, 6.089], [3.842, 2.01, 13.264], [4.451, 3.084, 10.639], [2.896, 0.743, 10.032], [4.439, 0.126, 7.933], [2.135, 1.734, 11.073], [9.932, 1.533, 7.589], [9.686, 1.346, 11.39], [9.588, 3.582, 13.551], [4.877, 8.073, 15.994], [4.771, 2.489, 9.111], [3.174, 0.716, 15.751], [5.062, 4.524, 10.688], [3.667, 1.329, 8.735], [3.082, 6.828, 9.942], [2.744, 3.464, 5.661], [8.448, 7.494, 6.887], [10.25, 8.234, 13.253], [4.267, 1.168, 14.589], [3.612, 7.319, 6.618], [2.524, 8.464, 12.056], [7.721, 10.218, 6.149], [0.664, 5.128, 5.969], [2.115, 6.365, 8.666], [6.062, 6.389, 8.356], [9.173, 2.368, 12.529], [2.249, 4.91, 6.21], [8.604, 1.15, 8.442], [9.87, 1.815, 5.985], [2.828, 3.183, 10.778], [10.279, 8.49, 10.574], [8.847, 6.386, 10.412], [9.361, 3.34, 5.648], [0.924, 1.578, 5.52], [7.606, 2.42, 8.258], [9.434, 7.773, 8.165], [8.337, 8.736, 5.847], [9.929, 7.256, 9.606], [4.711, 6.505, 7.496], [4.89, 2.225, 12.002], [7.852, 10.403, 7.762], [5.652, 9.388, 13.448], [9.651, 4.77, 6.391], [9.295, 4.494, 7.964], [0.662, 6.273, 9.309], [6.132, 10.405, 5.804], [3.072, 6.178, 5.561], [0.584, 1.901, 10.806], [4.128, 8.732, 6.031], [7.008, 7.414, 7.581], [8.808, 6.131, 6.057], [6.715, 4.896, 8.346], [2.352, 7.602, 7.627], [4.615, 6.788, 12.068], [8.712, 0.802, 5.406], [2.444, 7.144, 14.636], [2.51, 1.845, 7.717], [8.816, 0.994, 10.05], [7.003, 5.557, 12.041], [9.937, 10.481, 12.194], [8.585, 1.656, 23.521], [0.891, 5.383, 17.429], [8.013, 10.287, 19.537], [9.651, 8.696, 19.898], [7.456, 6.901, 17.549], [8.555, 3.406, 21.567], [3.947, 0.534, 17.235], [6.543, 2.524, 16.628], [0.901, 8.642, 23.594], [1.905, 8.632, 19.724], [4.416, 8.721, 19.319], [0.937, 3.475, 17.745], [4.71, 5.144, 22.051], [8.589, 8.648, 23.53], [8.552, 10.395, 21.575], [10.022, 6.851, 18.168], [5.83, 3.397, 21.754], [3.34, 1.648, 23.533], [8.558, 6.906, 21.565], [6.444, 10.308, 18.18], [0.585, 6.9, 21.765], [0.413, 1.689, 18.236], [7.159, 1.784, 19.502], [7.129, 4.917, 19.142], [3.341, 8.639, 23.521], [7.299, 6.897, 23.147], [2.052, 1.856, 19.495], [9.965, 5.152, 22.052], [0.593, 3.48, 14.145], [9.578, 5.052, 19.951], [7.294, 3.402, 23.147], [3.306, 6.878, 21.573], [8.441, 6.742, 19.418], [3.045, 10.439, 19.37], [9.965, 8.647, 22.064], [3.3, 10.401, 21.576], [3.301, 3.388, 21.567], [3.339, 5.135, 23.527], [9.966, 1.65, 22.059], [0.899, 1.65, 23.589], [0.896, 5.15, 23.585], [7.297, 10.399, 23.155], [1.668, 8.64, 13.805], [1.472, 10.448, 17.964], [0.578, 3.4, 21.768], [2.05, 10.395, 23.164], [6.15, 8.645, 23.579], [0.579, 10.397, 21.781], [8.429, 3.375, 19.483], [3.154, 6.945, 19.407], [6.144, 5.148, 23.576], [4.409, 3.412, 18.379], [8.586, 5.156, 23.518], [8.776, 7.01, 15.968], [5.971, 8.359, 17.784], [3.38, 3.477, 13.832], [7.162, 8.401, 19.581], [2.049, 6.891, 23.158], [0.432, 8.716, 18.273], [9.368, 10.43, 18.015], [4.709, 1.649, 22.057], [4.542, 1.245, 19.9], [6.147, 1.654, 23.58], [9.793, 1.744, 19.922], [7.277, 9.074, 16.145], [4.717, 8.643, 22.054], [5.537, 1.635, 18.142], [5.825, 10.398, 21.77], [2.455, 4.939, 16.092], [2.049, 3.396, 23.156], [5.831, 6.894, 21.756], [4.489, 5.408, 20.075], [2.056, 7.255, 17.534], [8.939, 1.113, 15.404], [3.393, 6.905, 16.153], [8.18, 2.552, 16.048], [9.039, 2.842, 17.592], [4.568, 6.451, 17.795], [6.244, 8.297, 14.702], [5.393, 4.961, 18.562], [2.331, 9.979, 15.169], [10.071, 5.56, 15.945], [8.462, 3.664, 14.737], [2.898, 3.535, 19.6], [6.162, 9.037, 11.795], [2.068, 5.198, 19.279], [7.463, 6.956, 14.555], [10.036, 8.653, 16.204], [2.104, 3.562, 15.039], [8.81, 10.052, 16.231], [2.156, 2.014, 15.936], [9.456, 4.887, 12.579], [4.745, 8.969, 10.686]]}, "structure_after_r2SCAN": {"cell_angstrom": [10.5, 10.5, 29.0], "elements": "Si Si Si O Si O Si O O O O Si Si Si Si O O Si O Si Si O O Si O Si O O Si O O Si O Si O Si Si O Si Si Si O O O O O O O O Si O O O O Si O O O O O O O O O O O O O O O O O O Hf Hf O O O O O O O O O Hf O O O O O O O O Hf O O O Hf O Hf O O Hf O Hf Hf Hf O O O Hf O O Hf Hf O O Hf O O Hf Hf O O O Hf Hf O O Hf Hf O Hf O O O O Hf Hf O O Hf O O O O Ga Ge O O Ga Ga O O O Ga Ga O O O Ge Ga O O O", "tags": "101111000111011101011101101001101000010001110000010101001001000001010111211112112111222122212111221211221122222222112222112121111211212112121221111111111111111111111", "positions_angstrom": [[3.595, 7.821, 11.081], [4.583, 10.281, 6.33], [5.609, 5.91, 11.215], [7.817, 8.904, 11.479], [9.384, 8.937, 11.828], [8.231, 3.925, 10.312], [7.96, 3.932, 8.716], [3.571, 0.845, 5.573], [2.392, 4.998, 7.835], [2.409, 1.272, 12.515], [5.974, 6.798, 9.905], [8.389, 5.177, 11.342], [2.43, 1.911, 6.089], [3.73, 1.966, 13.202], [4.394, 3.104, 10.619], [2.856, 0.74, 10.003], [4.439, 0.126, 7.933], [2.06, 1.745, 11.0], [9.932, 1.533, 7.589], [9.633, 1.308, 11.358], [9.4, 3.515, 13.475], [4.541, 7.939, 15.705], [4.771, 2.489, 9.111], [2.917, 0.567, 15.566], [4.958, 4.563, 10.688], [3.667, 1.329, 8.735], [3.083, 6.772, 9.935], [2.744, 3.464, 5.661], [8.448, 7.494, 6.887], [9.964, 8.108, 13.095], [4.085, 1.06, 14.505], [3.612, 7.319, 6.618], [2.402, 8.43, 11.966], [7.721, 10.218, 6.149], [0.664, 5.128, 5.969], [2.115, 6.365, 8.666], [6.062, 6.389, 8.356], [9.017, 2.319, 12.437], [2.249, 4.91, 6.21], [8.604, 1.15, 8.442], [9.87, 1.815, 5.985], [2.765, 3.188, 10.714], [10.245, 8.542, 10.492], [8.842, 6.407, 10.423], [9.361, 3.34, 5.648], [0.924, 1.578, 5.52], [7.606, 2.42, 8.258], [9.434, 7.773, 8.165], [8.337, 8.736, 5.847], [9.926, 7.253, 9.591], [4.711, 6.505, 7.496], [4.808, 2.23, 11.982], [7.852, 10.403, 7.762], [5.604, 9.461, 13.284], [9.651, 4.77, 6.391], [9.295, 4.494, 7.964], [0.664, 6.277, 9.318], [6.132, 10.405, 5.804], [3.072, 6.178, 5.561], [0.505, 1.907, 10.76], [4.128, 8.732, 6.031], [7.008, 7.414, 7.581], [8.808, 6.131, 6.057], [6.715, 4.896, 8.346], [2.352, 7.602, 7.627], [4.596, 6.857, 12.052], [8.712, 0.802, 5.406], [2.1, 6.983, 14.423], [2.51, 1.845, 7.717], [8.774, 0.935, 10.034], [6.951, 5.528, 11.986], [9.913, 10.446, 12.174], [8.183, 1.499, 23.215], [0.525, 5.247, 17.193], [7.67, 10.152, 19.228], [9.277, 8.558, 19.6], [7.076, 6.712, 17.266], [8.152, 3.25, 21.26], [3.628, 0.315, 17.05], [6.199, 2.474, 16.43], [0.498, 8.485, 23.288], [1.537, 8.483, 19.453], [4.069, 8.555, 19.076], [0.645, 3.334, 17.55], [4.307, 4.987, 21.745], [8.186, 8.492, 23.224], [8.15, 10.239, 21.268], [9.635, 6.716, 17.877], [5.427, 3.241, 21.448], [2.937, 1.492, 23.227], [8.155, 6.75, 21.259], [6.108, 10.175, 17.875], [0.182, 6.744, 21.459], [0.065, 1.528, 17.951], [6.787, 1.634, 19.234], [6.741, 4.722, 18.821], [2.938, 8.483, 23.215], [6.896, 6.741, 22.841], [1.662, 1.667, 19.25], [9.562, 4.996, 21.746], [0.375, 3.303, 14.096], [9.196, 4.894, 19.636], [6.891, 3.245, 22.841], [2.903, 6.721, 21.267], [8.052, 6.582, 19.11], [2.68, 10.272, 19.087], [9.563, 8.49, 21.758], [2.897, 10.244, 21.27], [2.898, 3.232, 21.261], [2.936, 4.978, 23.221], [9.563, 1.493, 21.753], [0.496, 1.494, 23.283], [0.493, 4.993, 23.279], [6.894, 10.243, 22.849], [1.386, 8.521, 13.628], [1.117, 10.29, 17.677], [0.175, 3.243, 21.462], [1.647, 10.239, 22.858], [5.747, 8.488, 23.272], [0.176, 10.24, 21.475], [8.057, 3.22, 19.182], [2.794, 6.8, 19.13], [5.742, 4.992, 23.27], [3.986, 3.245, 18.085], [8.183, 5.0, 23.212], [8.442, 6.865, 15.708], [5.626, 8.217, 17.51], [3.244, 3.416, 13.794], [6.806, 8.255, 19.274], [1.646, 6.735, 22.852], [0.083, 8.564, 17.992], [9.023, 10.29, 17.706], [4.306, 1.492, 21.751], [4.169, 1.102, 19.624], [5.744, 1.498, 23.274], [9.406, 1.561, 19.621], [6.992, 8.869, 15.92], [4.314, 8.487, 21.748], [5.184, 1.495, 17.906], [5.422, 10.242, 21.464], [2.172, 4.826, 15.948], [1.647, 3.239, 22.85], [5.428, 6.737, 21.45], [4.139, 5.275, 19.767], [1.686, 7.112, 17.276], [8.504, 0.97, 15.11], [3.075, 6.723, 15.913], [7.817, 2.416, 15.801], [8.736, 2.674, 17.312], [4.202, 6.305, 17.502], [5.926, 8.17, 14.451], [5.0, 4.781, 18.247], [2.075, 9.853, 14.952], [9.754, 5.418, 15.683], [8.174, 3.576, 14.556], [2.451, 3.37, 19.274], [6.061, 9.113, 11.616], [1.679, 5.076, 19.06], [7.122, 6.808, 14.311], [9.73, 8.509, 15.915], [1.903, 3.424, 14.922], [8.49, 9.9, 15.926], [1.921, 1.866, 15.784], [9.391, 4.857, 12.558], [4.61, 8.992, 10.57]]}, "run_times": ["melt and quench of 2 cells with the learned potential PET-MAD, 64 runs (165 atoms): 2,608 to 5,691 s each on 4 vCPUs (AMD EPYC, Intel Xeon).", "r²SCAN relaxation, 128 runs (165 atoms): 103 to 816 s each on 16 vCPUs (AMD EPYC, Intel Xeon).", "HSE06 single point, 4 runs (165 atoms): 396 to 759 s each on 16 vCPUs (AMD EPYC)."]}